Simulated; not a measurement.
{"step": "CHCHC* → C2H2* + C*", "face": "NiSi(010)", "about": "Part of a network of reactions for the thermal atomic layer deposition of NiSi on itself. The slab was cut from the crystal at rev-vdW-DF2's lattice (a = 5.156, b = 3.364, c = 5.600 Å), and is 6.7 Å thick, with its lowest 40% of atoms held and Ni and Si outermost. In rev-vdW-DF2 its surface energy is 16% above that of the lowest face that was tried, (111), at chemical potentials midway between those of the film's equilibria with its two neighbouring solids. In rev-vdW-DF2's tests of this slab with Cl, CO and an adatom, a finer k-mesh than the energies' moved an energy of adsorption by up to 0.01 eV (0.9%), a wider cell (where the site was the same) by 0.05 eV (3.9%), and more held layers by 0.03 eV (2.3%), where the percentages are of those energies' mean size. Large adsorbates in the wide cell also shift the top atoms sideways, by up to 0.5 Å, which those tests don't cover. ", "method": "Plane-wave PAW DFT in our DFT code. rev-vdW-DF2 made the structures and vibrations, from starts that learned potentials proposed, and r²SCAN+rVV10, optB88-vdW and RPBE are single points on those structures. optB88-vdW is close kin to rev-vdW-DF2, so their agreement shows little, and RPBE has no dispersion, so it binds large fragments too weakly. A star marks what is adsorbed. Each fragment is alone in its cell on a clean face, where a film that grows is crowded and rough. Energies are electronic, with no zero-point energy unless they say so. The slab is Ni40Si40, with its lowest 32 atoms held, in a cell of 1.16 nm² by 22.5 Å, with a dipole correction. Its k-mesh is 2×2 shifted for structures and 3×3 shifted for energies, which are extrapolated from a Gaussian smearing of 0.2 eV. Each energy had a search for lower electronic states. rev-vdW-DF2's also tested for a magnet, and the other methods have spin only where it found one. Wavenumbers are with the slab held still, so by the reduced mass the stretch of a bond to one of its atoms is too low, by up to about half where that atom is much the lighter. Reactants and products are each at their lowest found, and apart, from runs that aren't among those timed here. Atoms count as bonded within 1.22 times the sum of their covalent radii plus 0.1 Å, and hollows of different stacking aren't told apart.", "search": "The learned potential PET-MAD began 18 scans and 40 guesses with the bonds half made, and refined the lowest, which it also tried at 24 other places. Another learned potential climbed from 32 copies of the lowest tops. DFT tried 1 of the lowest paths, and a lower one may exist. Moves between sites and conformers are taken to be faster than the step. One calculator jumped between all these structures, which is the likely cause of any warning on its trajectory's energy.", "known_errors": ["Against 15 barriers of small molecules on Ru, Rh, Ir and NiAl, derived from measurements (three are those of functionals that match molecular beams, one of them RPBE), the mean absolute error was 0.41 eV (46% of the mean size) in rev-vdW-DF2, 0.50 (55%) in r²SCAN+rVV10, 0.35 (39%) in optB88-vdW and 0.16 (18%) in RPBE. On average rev-vdW-DF2 put the 7 from the gas 0.56 eV (77%) too low, the 5 splittings on the surface 0.29 eV (31%) too low and the 3 recombinations 0.28 eV (22%) too high. In rev-vdW-DF2, 29 differences between them of over 0.2 eV (0.87 on average) were 58% off, and 86% had the right sign. So rev-vdW-DF2 missed our pass mark (0.2 eV and 25%, with differences under 50% off and 85% right in sign). RPBE met it. Trends between faces are barely tested. No measured case had a halogen, a precursor or a large ligand, or was on Mo or a silicide.", "A random 162 steps were searched again on PET-MAD alone, about three times as hard and from another seed. In rev-vdW-DF2 its top was over 0.1 eV lower (about 14% of a typical barrier) in 24, and that much higher in 11. Only 10 of the lower ones were converged saddles that lead to the products, and those were at most 0.5 eV lower.", "As a test of the program alone, VASP made r²SCAN+rVV10 single points on the same structures for 1099 steps of smaller fragments without spin. Its barriers differed from our DFT code's by a mean 0.004 eV (0.6% of their mean size), and by at most 0.03."], "outcome": "The top is a saddle that was converged on DFT's forces, with a negative curvature along its mode. DFT relaxations from its two sides gave the structures before and after it. Those could stop at 0.05 eV/Å, so either may be a shelf and no true minimum.", "top_above_the_reactants_eV": {"rev-vdW-DF2": 1.31, "r²SCAN+rVV10": 1.36, "optB88-vdW": 1.33, "RPBE": 1.32, "range": "0.05 eV, 4% of their mean size (0.05 eV without RPBE)"}, "reaction_energy_eV": {"rev-vdW-DF2": 0.48, "r²SCAN+rVV10": 0.36, "optB88-vdW": 0.47, "RPBE": 0.46, "range": "0.12 eV, 27% of their mean size (0.12 eV without RPBE)", "signs": "agree"}, "rates": {"about": "By transition-state theory, at kT/h over the highest in free energy of the top and the two sides, with no tunnelling, diffusion or count of equivalent paths. Where two fragments meet, a constant is per site, and is to be multiplied by both coverages. The adsorbate's atoms vibrate harmonically on a rigid slab, with imaginary modes and those under 50 cm⁻¹ raised to that, which understates the entropy of what is loosely bound.", "°C": [200, 300, 400], "forward": {"rev-vdW-DF2_zero_point_change_to_the_top_eV": -0.05, "rev-vdW-DF2_prefactor_over_the_top_at_300_°C_per_s": "8.5e+12", "log10_rate_constant_per_s": {"rev-vdW-DF2": [-0.5, 1.9, 3.6], "r²SCAN+rVV10": [-1.1, 1.4, 3.2], "optB88-vdW": [-0.8, 1.7, 3.4], "RPBE": [-0.6, 1.8, 3.5], "range": [0.6, 0.5, 0.4], "range_without_RPBE": [0.6, 0.5, 0.4]}}, "backward": {"rev-vdW-DF2_zero_point_change_to_the_top_eV": -0.02, "rev-vdW-DF2_prefactor_over_the_top_at_300_°C_per_s": "5.1e+12", "log10_rate_constant_per_s": {"rev-vdW-DF2": [4.0, 5.6, 6.7], "r²SCAN+rVV10": [2.2, 4.1, 5.4], "optB88-vdW": [3.7, 5.3, 6.4], "RPBE": [3.8, 5.4, 6.5], "range": [1.8, 1.5, 1.3], "range_without_RPBE": [1.8, 1.5, 1.3]}}}, "in_rev-vdW-DF2": {"apart": {"CHCHC*": "C to 1 Ni and 2 Si; C to 1 Ni; C to 1 Ni and 1 Si", "C2H2*": "C to 1 Ni and 1 Si (×2)", "C*": "C to 2 Ni and 2 Si"}, "along_the_path": {"before": {"eV_against_the_top_on_the_structures_mesh": -1.34, "parting_C1–C2_Å": 1.44, "bonded": "C to 1 Ni and 2 Si; C to 1 Ni; C to 1 Ni and 1 Si"}, "top": {"eV_against_the_top_on_the_structures_mesh": 0.0, "parting_C1–C2_Å": 2.22, "bonded": "C to 2 Ni and 2 Si; C to 2 Ni; C to 1 Ni and 1 Si"}, "after": {"eV_against_the_top_on_the_structures_mesh": -0.07, "parting_C1–C2_Å": 2.64, "bonded": "C to 2 Ni and 2 Si; C to 2 Ni; C to 1 Ni and 1 Si"}}, "at_the_top": {"bonds_to_the_slab_Å": {"C1–Si(s)": [1.83, 1.85], "C1–Ni(s)": [1.96, 2.17], "C2–Ni(s)": [1.93, 2.18], "C4–Si(s)": [1.86], "C4–Ni(s)": [2.15]}, "own_bonds_Å": {"C2–H3": 1.1, "C2–C4": 1.39, "C4–H5": 1.1}, "bader_charge_e": -2.6, "bader_charges_e": {"C1": -1.72, "C2": -0.21, "H3": 0.06, "C4": -0.79, "H5": 0.06}, "work_function_eV": {"clean": 5.01, "with_it": 4.67}, "d_band_centre_of_the_bonded_atoms_when_clean_eV": -1.94, "largest_move_of_a_slab_atom_Å": 0.24, "wavenumbers_cm-1": "173i 277 345 377 450 479 605 721 804 900 1044 1189 1282 2996 3019", "structure_Å": "C1 0.00 0.00 0.50; C2 1.47 1.38 1.45; H3 1.82 0.91 2.38; C4 1.03 2.70 1.51; H5 1.09 3.24 2.46; Ni(s) -0.17 -0.01 -1.66; Si(s) 0.36 -1.76 0.16; Si(s) -1.52 0.95 0.07; Ni(s) 1.88 0.17 0.00; Ni(s) 2.66 2.60 0.10; Si(s) 0.47 3.57 -0.04"}}, "run_times": ["a search for a fragment's poses with the learned potential PET-MAD (85 atoms): 496 s on 16 vCPUs (AMD EPYC).", "a search for a step's saddles with the learned potential PET-MAD (85 atoms): 930 s on 16 vCPUs (AMD EPYC).", "rev-vdW-DF2 search for a saddle and its ends in our DFT code, with the learned potential PET-MAD choosing the steps (85 atoms): 587 s on 16 vCPUs (Intel Xeon).", "rev-vdW-DF2 relaxation of a slab in our DFT code (80 atoms): 40 s on 16 vCPUs (Intel Xeon).", "rev-vdW-DF2 single point on a slab in our DFT code, with a search for lower electronic states, 3 runs (80 to 85 atoms): 25 to 327 s each on 16 vCPUs (AMD EPYC, Intel Xeon).", "r²SCAN+rVV10 single point on a slab in our DFT code, with a search for lower electronic states, 2 runs (80 to 85 atoms): 243 to 270 s each on 16 vCPUs (Intel Xeon).", "optB88-vdW single point on a slab in our DFT code, with a search for lower electronic states, 2 runs (80 to 85 atoms): 48 to 102 s each on 16 vCPUs (Intel Xeon).", "RPBE single point on a slab in our DFT code, with a search for lower electronic states, 2 runs (80 to 85 atoms): 28 to 81 s each on 16 vCPUs (AMD EPYC, Intel Xeon).", "searches for saddles and their ends with a learned potential, and not DFT (85 atoms): 26 s on one shared H100.", "rev-vdW-DF2 force constants of an adsorbate by finite differences in our DFT code (85 atoms): 812 s on 16 vCPUs (Intel Xeon)."]}